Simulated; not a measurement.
{"material": "amorphous Ca₀.₈Ge₀.₂O₁.₂ on SiGe", "family": "amorphous insulators on silicon, germanium and other cubic channels", "design": {"channel": "SiGe", "host": "Ca", "guest": "Ge", "share": 0.2, "nitrogen": 0}, "what": "one periodic stack of amorphous Ca₀.₈Ge₀.₂O₁.₂ and SiGe(001), with two interfaces", "formula": "Ca48Ge56O88Si44", "method": "A stack is periodic, with two abrupt interfaces on SiGe(001), and has no native oxide, interlayer, hydrogen or fixed charge. The insulator has just enough extra anions to take the electrons of the faces' cut bonds. The channel is an unstrained, ordered cell of eight atoms, and not a random alloy. The insulator was melted and quenched between the faces by the learned potential PET-MAD, with every mass set to 25 u, under restraints that keep the channel whole, its back bonds free of anions, the anions apart and the film unpolarised. Then r²SCAN relaxed it for up to about eight steps at one k-point, with the channel's inner planes held, and lined up the two sides by the potentials at their atoms. The insulator's edges are medians over 6 cells of the glass alone, which PET-MAD quenched and r²SCAN relaxed. They are from PBE0 with 1/ε∞ of exact exchange, in one snapshot of PET-MAD's zero-point and 300 K vibrations. The channel's edges are HSE06's at r²SCAN's lattice, with the valence edge raised as spin–orbit coupling raises r²SCAN's. The code is our DFT code, but for the channel's lattice and spin–orbit shift and the glass's ε∞, which are VASP's.", "check_against_measurements": {"summary": "This method failed its check, against internal photoemission from one group on 12 channels and photoemission from seven groups on silicon. Between channels, a change in the insulator's conduction edge over the channel's valence edge was 0.68 eV off (root mean square), where 0.5 was allowed and predicting no change gives 0.70. A change of insulator was 0.69 eV off for electrons, against 0.64, and 0.87 for holes, against 0.92. Without silica, both were about twice as far off as predicting no change. Against internal photoemission, the conduction edges of insulators other than silica lay 0.5 eV too low on silicon, on average, and 0.5 eV too high on germanium. Barriers for holes were 0.7 eV too high on average, and Al₂O₃'s and HfO₂'s on silicon 0.9 to 2.3 eV too high. Nine of the alloy channels weren't compared, SiGe among them. The channel's gap, which the barrier for electrons subtracts, is unchecked, as are the density, the permittivity and the bonds.", "properties": {}}, "caveats": ["The potential feels no long-range field, and it sets where the ions near the interface end up, and so the interface's dipole. Melting eight pairs again in r²SCAN moved their mean barriers by up to 0.7 eV, and the standard errors leave that out.", "A stack has a gap if r²SCAN gives it over 0.3 eV at its one k-point. The others are averaged in, and the mean is unsound if they are the majority.", "By our own rule, a cell is partly crystallised if its cations' strongest Bragg peak is over half a perfect crystal's. Glassy ones have 0.15 to 0.4 of it, and some lie between.", "The hybrid's gaps of these glasses can miss those of real films by about 2 eV either way. Silica's is 9.9 eV against a measured 8.9 (Afanas'ev and Stesmans, 2000)."], "this_stack": {"electron_barrier_ev": 1.78, "hole_barrier_ev": 2.661, "r2scan_gap_at_one_k_point_ev": 0.926}, "mean_of_all_stacks": {"electron_barrier_ev": 1.367, "hole_barrier_ev": 3.074, "percent_with_a_gap": 90.0}, "partly_crystallised": false, "strongest_bragg_peak_of_the_cations": 0.146, "mean_atom_of_the_channel_faces": {"bonds_to_insulator_anions": 2.062, "bonds_to_insulator_cations": 0.0, "bonds_along_the_face": 0.0, "share_with_under_four_bonds": 0.0}, "largest_force_left_ev_angstrom": 0.357, "quench_ps": 13.8, "structure_from_learned_potential": {"lattice_angstrom": [[11.106, 0.0, 0.0], [0.0, 11.106, 0.0], [0.0, 0.0, 35.25]], "sites_fractional": [["Si", 0.9827, 0.9736, 0.3968], ["Ge", 0.2562, 0.2786, 0.3916], ["Si", 0.9905, 0.4768, 0.3885], ["Ge", 0.2759, 0.7609, 0.3923], ["Si", 0.4853, 0.9855, 0.3975], ["Ge", 0.7704, 0.2631, 0.3931], ["Si", 0.4843, 0.4397, 0.4145], ["Ge", 0.7758, 0.7531, 0.3946], ["Si", 0.1216, 0.3755, 0.3484], ["Ge", 0.3817, 0.1263, 0.3569], ["Si", 0.1226, 0.8731, 0.3564], ["Ge", 0.4022, 0.6119, 0.357], ["Si", 0.6121, 0.3822, 0.3602], ["Ge", 0.8829, 0.1173, 0.355], ["Si", 0.62, 0.871, 0.3583], ["Ge", 0.8843, 0.6212, 0.352], ["Si", 0.001, 0.2434, 0.3138], ["Ge", 0.2464, 0.0037, 0.3168], ["Si", 0.0069, 0.7509, 0.3148], ["Ge", 0.2536, 0.5099, 0.3152], ["Si", 0.5055, 0.2518, 0.3171], ["Ge", 0.7444, 0.998, 0.3169], ["Si", 0.5042, 0.7494, 0.3158], ["Ge", 0.7407, 0.4991, 0.3166], ["Si", 0.1223, 0.125, 0.2757], ["Ge", 0.3778, 0.375, 0.2757], ["Si", 0.1223, 0.625, 0.2757], ["Ge", 0.3778, 0.875, 0.2757], ["Si", 0.6223, 0.125, 0.2757], ["Ge", 0.8778, 0.375, 0.2757], ["Si", 0.6223, 0.625, 0.2757], ["Ge", 0.8778, 0.875, 0.2757], ["Si", 0.0027, 0.0, 0.2363], ["Ge", 0.2472, 0.25, 0.2363], ["Si", 0.0027, 0.5, 0.2363], ["Ge", 0.2472, 0.75, 0.2363], ["Si", 0.5027, 0.0, 0.2363], ["Ge", 0.7472, 0.25, 0.2363], ["Si", 0.5027, 0.5, 0.2363], ["Ge", 0.7472, 0.75, 0.2363], ["Si", 0.1223, 0.375, 0.1969], ["Ge", 0.3778, 0.125, 0.1969], ["Si", 0.1223, 0.875, 0.1969], ["Ge", 0.3778, 0.625, 0.1969], ["Si", 0.6223, 0.375, 0.1969], ["Ge", 0.8778, 0.125, 0.1969], ["Si", 0.6223, 0.875, 0.1969], ["Ge", 0.8778, 0.625, 0.1969], ["Si", 0.0027, 0.25, 0.1575], ["Ge", 0.2472, 0.0, 0.1575], ["Si", 0.0027, 0.75, 0.1575], ["Ge", 0.2472, 0.5, 0.1575], ["Si", 0.5027, 0.25, 0.1575], ["Ge", 0.7472, 0.0, 0.1575], ["Si", 0.5027, 0.75, 0.1575], ["Ge", 0.7472, 0.5, 0.1575], ["Si", 0.1223, 0.125, 0.1182], ["Ge", 0.3778, 0.375, 0.1182], ["Si", 0.1223, 0.625, 0.1182], ["Ge", 0.3778, 0.875, 0.1182], ["Si", 0.6223, 0.125, 0.1182], ["Ge", 0.8778, 0.375, 0.1182], ["Si", 0.6223, 0.625, 0.1182], ["Ge", 0.8778, 0.875, 0.1182], ["Si", 0.002, 0.0045, 0.0779], ["Ge", 0.249, 0.2461, 0.0781], ["Si", 0.0052, 0.4988, 0.0774], ["Ge", 0.2483, 0.7489, 0.0772], ["Si", 0.5058, 0.9975, 0.0776], ["Ge", 0.7502, 0.2458, 0.0756], ["Si", 0.5064, 0.4949, 0.0791], ["Ge", 0.7511, 0.7457, 0.08], ["Si", 0.1223, 0.3685, 0.0377], ["Ge", 0.3795, 0.1208, 0.0381], ["Si", 0.1239, 0.882, 0.0393], ["Ge", 0.3833, 0.6181, 0.0401], ["Si", 0.6205, 0.3714, 0.037], ["Ge", 0.8853, 0.125, 0.0336], ["Si", 0.6281, 0.8654, 0.0399], ["Ge", 0.8844, 0.6311, 0.0394], ["Si", 0.0286, 0.2341, 0.993], ["Ge", 0.2334, 0.0153, 0.9951], ["Si", 0.9981, 0.7696, 0.0002], ["Ge", 0.2721, 0.4753, 0.9995], ["Si", 0.4831, 0.258, 0.9979], ["Ge", 0.7784, 0.961, 0.9984], ["Si", 0.5199, 0.7253, 0.0016], ["Ge", 0.7367, 0.5213, 0.0013], ["O", 0.392, 0.7086, 0.5233], ["O", 0.798, 0.49, 0.9567], ["O", 0.2886, 0.8977, 0.6667], ["Ca", 0.0302, 0.1823, 0.7685], ["Ca", 0.6694, 0.4783, 0.4702], ["O", 0.9413, 0.5861, 0.8229], ["Ge", 0.4418, 0.8129, 0.8693], ["Ge", 0.0467, 0.4478, 0.5249], ["O", 0.7838, 0.6645, 0.4391], ["O", 0.4607, 0.4904, 0.583], ["Ca", 0.7412, 0.6599, 0.8092], ["O", 0.0589, 0.7703, 0.6682], ["Ca", 0.2934, 0.2684, 0.7269], ["O", 0.8727, 0.7521, 0.6081], ["Ca", 0.231, 0.5065, 0.4589], ["O", 0.0802, 0.6979, 0.9708], ["Ca", 0.7727, 0.2937, 0.9251], ["O", 0.463, 0.9821, 0.7542], ["Ge", 0.4948, 0.0968, 0.7885], ["O", 0.9008, 0.8608, 0.9791], ["O", 0.7389, 0.491, 0.7698], ["O", 0.3335, 0.0599, 0.5046], ["Ge", 0.9298, 0.595, 0.8733], ["Ge", 0.8798, 0.1485, 0.617], ["O", 0.8102, 0.6942, 0.8845], ["Ca", 0.2479, 0.0425, 0.4502], ["O", 0.6072, 0.3747, 0.5191], ["O", 0.6345, 0.5264, 0.8467], ["Ca", 0.7229, 0.0184, 0.4613], ["O", 0.8928, 0.3762, 0.4041], ["O", 0.8706, 0.1254, 0.8978], ["O", 0.982, 0.3039, 0.956], ["O", 0.1679, 0.7679, 0.572], ["O", 0.8109, 0.8097, 0.6814], ["O", 0.6738, 0.1096, 0.5141], ["Ca", 0.2633, 0.7206, 0.935], ["O", 0.1957, 0.3892, 0.5256], ["Ca", 0.0159, 0.5114, 0.9465], ["O", 0.6959, 0.6274, 0.5145], ["O", 0.0421, 0.0335, 0.434], ["O", 0.4589, 0.2315, 0.5606], ["O", 0.9313, 0.9336, 0.836], ["O", 0.2369, 0.5088, 0.9511], ["O", 0.2141, 0.3573, 0.6657], ["O", 0.162, 0.1141, 0.7095], ["O", 0.9138, 0.4421, 0.888], ["Ca", 0.5097, 0.9792, 0.9532], ["O", 0.2847, 0.9689, 0.9502], ["Ca", 0.2617, 0.5969, 0.5546], ["O", 0.947, 0.2517, 0.822], ["O", 0.0892, 0.5897, 0.5031], ["Ge", 0.9354, 0.9025, 0.7867], ["Ca", 0.4662, 0.0142, 0.6921], ["Ca", 0.3384, 0.8738, 0.7932], ["O", 0.5233, 0.1876, 0.9606], ["Ca", 0.0212, 0.7082, 0.455], ["O", 0.6676, 0.0361, 0.6922], ["Ge", 0.7515, 0.74, 0.4852], ["O", 0.3798, 0.3573, 0.9852], ["Ca", 0.646, 0.6061, 0.9156], ["Ca", 0.592, 0.0582, 0.5687], ["O", 0.4278, 0.3904, 0.8543], ["Ca", 0.8026, 0.1147, 0.8374], ["O", 0.0684, 0.6482, 0.8909], ["Ca", 0.039, 0.2594, 0.6821], ["Ca", 0.0268, 0.2491, 0.8835], ["O", 0.1628, 0.5577, 0.7339], ["O", 0.7856, 0.2019, 0.4393], ["O", 0.0899, 0.8647, 0.7781], ["Ca", 0.4288, 0.4284, 0.6543], ["Ge", 0.2875, 0.6215, 0.7549], ["Ca", 0.5093, 0.1963, 0.4879], ["Ca", 0.8631, 0.0044, 0.6902], ["Ge", 0.9118, 0.7204, 0.6555], ["O", 0.444, 0.7845, 0.9682], ["O", 0.5428, 0.3364, 0.4407], ["O", 0.1957, 0.2405, 0.4369], ["O", 0.9897, 0.5033, 0.5679], ["Ca", 0.1449, 0.9038, 0.7151], ["O", 0.187, 0.3077, 0.7783], ["Ca", 0.8572, 0.4264, 0.6105], ["Ca", 0.7862, 0.2642, 0.5324], ["Ge", 0.5809, 0.391, 0.8671], ["O", 0.3802, 0.0659, 0.8226], ["O", 0.1275, 0.1324, 0.9815], ["Ca", 0.5654, 0.4075, 0.7518], ["Ca", 0.6689, 0.8689, 0.6372], ["O", 0.6101, 0.4017, 0.6901], ["O", 0.8822, 0.872, 0.4122], ["Ca", 0.1397, 0.5558, 0.672], ["O", 0.4976, 0.5634, 0.4392], ["O", 0.6232, 0.6333, 0.9838], ["Ca", 0.1279, 0.898, 0.6186], ["O", 0.9166, 0.5592, 0.6619], ["Ca", 0.2632, 0.1905, 0.5479], ["O", 0.852, 0.2636, 0.6531], ["Ca", 0.8587, 0.9299, 0.909], ["Ca", 0.6742, 0.9324, 0.7493], ["Ca", 0.5533, 0.6807, 0.5588], ["O", 0.2344, 0.7173, 0.4395], ["O", 0.339, 0.4125, 0.4085], ["O", 0.494, 0.9396, 0.8926], ["O", 0.4991, 0.7813, 0.8234], ["O", 0.519, 0.8128, 0.6786], ["Ca", 0.6423, 0.2233, 0.6604], ["O", 0.8147, 0.8073, 0.7755], ["Ge", 0.371, 0.7648, 0.6795], ["Ca", 0.8067, 0.4542, 0.7104], ["O", 0.4418, 0.6718, 0.8924], ["Ca", 0.4487, 0.748, 0.465], ["O", 0.2573, 0.6683, 0.8017], ["O", 0.9936, 0.0648, 0.6409], ["O", 0.4562, 0.2398, 0.7705], ["O", 0.6465, 0.0716, 0.7968], ["Ca", 0.1098, 0.757, 0.8364], ["O", 0.4349, 0.2005, 0.6676], ["O", 0.9609, 0.3417, 0.7323], ["O", 0.244, 0.0457, 0.5907], ["O", 0.745, 0.0642, 0.6133], ["O", 0.9219, 0.2351, 0.5784], ["O", 0.2336, 0.2285, 0.8847], ["O", 0.7138, 0.9774, 0.9535], ["O", 0.0615, 0.5292, 0.4244], ["Ca", 0.0545, 0.4546, 0.7762], ["O", 0.6722, 0.3385, 0.5936], ["O", 0.3155, 0.7625, 0.73], ["O", 0.2808, 0.845, 0.8631], ["O", 0.5365, 0.055, 0.4337], ["O", 0.9438, 0.3581, 0.4994], ["O", 0.6371, 0.8372, 0.472], ["Ca", 0.333, 0.8959, 0.5537], ["O", 0.8919, 0.7935, 0.4991], ["O", 0.3345, 0.6235, 0.6614], ["Ca", 0.8165, 0.3999, 0.8225], ["Ca", 0.9899, 0.2444, 0.4481], ["O", 0.3759, 0.8911, 0.4128], ["Ca", 0.2576, 0.1455, 0.6461], ["Ge", 0.5437, 0.3658, 0.5652], ["O", 0.5785, 0.4092, 0.9163], ["Ca", 0.4312, 0.5833, 0.8288], ["Ca", 0.305, 0.0389, 0.887], ["O", 0.6854, 0.28, 0.8565], ["O", 0.5401, 0.8686, 0.5826], ["Ca", 0.358, 0.3578, 0.9183], ["Ca", 0.3074, 0.2616, 0.8241], ["O", 0.905, 0.0199, 0.7533], ["Ca", 0.979, 0.7102, 0.5548], ["O", 0.4146, 0.5325, 0.7608]]}, "structure_after_r2scan": {"lattice_angstrom": [[11.106, 0.0, 0.0], [0.0, 11.106, 0.0], [0.0, 0.0, 35.25]], "sites_fractional": [["Si", 0.9851, 0.976, 0.3957], ["Ge", 0.2643, 0.2778, 0.3915], ["Si", 0.9942, 0.4792, 0.3883], ["Ge", 0.2805, 0.7635, 0.3916], ["Si", 0.4901, 0.9864, 0.3963], ["Ge", 0.7767, 0.2642, 0.3948], ["Si", 0.4933, 0.4355, 0.4164], ["Ge", 0.779, 0.757, 0.3934], ["Si", 0.1267, 0.3756, 0.3491], ["Ge", 0.3847, 0.1262, 0.356], ["Si", 0.1238, 0.8715, 0.3562], ["Ge", 0.4057, 0.6137, 0.3569], ["Si", 0.6158, 0.378, 0.3621], ["Ge", 0.8853, 0.1208, 0.3546], ["Si", 0.6217, 0.8702, 0.3573], ["Ge", 0.8861, 0.6228, 0.3517], ["Si", 0.0039, 0.2463, 0.3137], ["Ge", 0.2469, 0.0033, 0.3165], ["Si", 0.0073, 0.7514, 0.314], ["Ge", 0.2557, 0.5115, 0.3151], ["Si", 0.5075, 0.2535, 0.3168], ["Ge", 0.7467, 0.9987, 0.3165], ["Si", 0.5026, 0.75, 0.3149], ["Ge", 0.7406, 0.4977, 0.3171], ["Si", 0.1223, 0.125, 0.2757], ["Ge", 0.3778, 0.375, 0.2757], ["Si", 0.1223, 0.625, 0.2757], ["Ge", 0.3778, 0.875, 0.2757], ["Si", 0.6223, 0.125, 0.2757], ["Ge", 0.8778, 0.375, 0.2757], ["Si", 0.6223, 0.625, 0.2757], ["Ge", 0.8778, 0.875, 0.2757], ["Si", 0.0027, 0.0, 0.2363], ["Ge", 0.2472, 0.25, 0.2363], ["Si", 0.0027, 0.5, 0.2363], ["Ge", 0.2472, 0.75, 0.2363], ["Si", 0.5027, 0.0, 0.2363], ["Ge", 0.7472, 0.25, 0.2363], ["Si", 0.5027, 0.5, 0.2363], ["Ge", 0.7472, 0.75, 0.2363], ["Si", 0.1223, 0.375, 0.1969], ["Ge", 0.3778, 0.125, 0.1969], ["Si", 0.1223, 0.875, 0.1969], ["Ge", 0.3778, 0.625, 0.1969], ["Si", 0.6223, 0.375, 0.1969], ["Ge", 0.8778, 0.125, 0.1969], ["Si", 0.6223, 0.875, 0.1969], ["Ge", 0.8778, 0.625, 0.1969], ["Si", 0.0027, 0.25, 0.1575], ["Ge", 0.2472, 0.0, 0.1575], ["Si", 0.0027, 0.75, 0.1575], ["Ge", 0.2472, 0.5, 0.1575], ["Si", 0.5027, 0.25, 0.1575], ["Ge", 0.7472, 0.0, 0.1575], ["Si", 0.5027, 0.75, 0.1575], ["Ge", 0.7472, 0.5, 0.1575], ["Si", 0.1223, 0.125, 0.1182], ["Ge", 0.3778, 0.375, 0.1182], ["Si", 0.1223, 0.625, 0.1182], ["Ge", 0.3778, 0.875, 0.1182], ["Si", 0.6223, 0.125, 0.1182], ["Ge", 0.8778, 0.375, 0.1182], ["Si", 0.6223, 0.625, 0.1182], ["Ge", 0.8778, 0.875, 0.1182], ["Si", 0.0012, 0.0047, 0.0783], ["Ge", 0.2482, 0.2467, 0.0782], ["Si", 0.0031, 0.4993, 0.0779], ["Ge", 0.2468, 0.7492, 0.0775], ["Si", 0.5025, 0.9998, 0.0783], ["Ge", 0.7471, 0.2484, 0.0767], ["Si", 0.5011, 0.4985, 0.0794], ["Ge", 0.7492, 0.746, 0.0806], ["Si", 0.1185, 0.3679, 0.0382], ["Ge", 0.3775, 0.121, 0.0374], ["Si", 0.1209, 0.8798, 0.0394], ["Ge", 0.3768, 0.6181, 0.0391], ["Si", 0.6138, 0.3725, 0.0387], ["Ge", 0.8797, 0.126, 0.0354], ["Si", 0.6202, 0.8642, 0.0419], ["Ge", 0.8783, 0.6274, 0.0397], ["Si", 0.0223, 0.2316, 0.995], ["Ge", 0.2282, 0.015, 0.9957], ["Si", 0.9882, 0.7694, 0.0018], ["Ge", 0.2666, 0.4712, 0.9992], ["Si", 0.4811, 0.2621, 0.9982], ["Ge", 0.767, 0.9643, 0.0024], ["Si", 0.5152, 0.7271, 0.002], ["Ge", 0.7271, 0.517, 0.0021], ["O", 0.4028, 0.722, 0.5224], ["O", 0.7798, 0.476, 0.9574], ["O", 0.2886, 0.8878, 0.6666], ["Ca", 0.0032, 0.1872, 0.7781], ["Ca", 0.6772, 0.4825, 0.4718], ["O", 0.9283, 0.619, 0.8266], ["Ge", 0.4285, 0.8216, 0.8671], ["Ge", 0.0633, 0.4507, 0.5246], ["O", 0.7905, 0.668, 0.4377], ["O", 0.4765, 0.5072, 0.5787], ["Ca", 0.7374, 0.6781, 0.8057], ["O", 0.0429, 0.7832, 0.6635], ["Ca", 0.2752, 0.305, 0.7256], ["O", 0.8612, 0.723, 0.6027], ["Ca", 0.2398, 0.5125, 0.4576], ["O", 0.0614, 0.6973, 0.9702], ["Ca", 0.7262, 0.2525, 0.9316], ["O", 0.4389, 0.9907, 0.7522], ["Ge", 0.4821, 0.1043, 0.7858], ["O", 0.8891, 0.8643, 0.9829], ["O", 0.7388, 0.504, 0.7741], ["O", 0.3421, 0.0616, 0.5028], ["Ge", 0.9311, 0.6264, 0.8775], ["Ge", 0.8796, 0.1541, 0.6178], ["O", 0.8094, 0.7161, 0.8938], ["Ca", 0.2528, 0.0381, 0.4489], ["O", 0.6526, 0.3829, 0.5249], ["O", 0.6315, 0.538, 0.8521], ["Ca", 0.7331, 0.0181, 0.4592], ["O", 0.8946, 0.382, 0.4047], ["O", 0.8505, 0.1161, 0.9], ["O", 0.9726, 0.2975, 0.9575], ["O", 0.1756, 0.777, 0.5716], ["O", 0.7902, 0.8058, 0.6743], ["O", 0.6834, 0.1036, 0.5133], ["Ca", 0.2385, 0.7187, 0.9316], ["O", 0.215, 0.4009, 0.5265], ["Ca", 0.9907, 0.5035, 0.9515], ["O", 0.702, 0.6361, 0.513], ["O", 0.0465, 0.0337, 0.4331], ["O", 0.472, 0.2455, 0.5545], ["O", 0.9287, 0.9749, 0.8215], ["O", 0.2221, 0.5101, 0.952], ["O", 0.1682, 0.3633, 0.665], ["O", 0.2077, 0.1214, 0.7006], ["O", 0.9287, 0.4723, 0.8904], ["Ca", 0.4981, 0.9801, 0.9533], ["O", 0.2785, 0.9739, 0.9501], ["Ca", 0.2761, 0.6068, 0.5537], ["O", 0.9234, 0.265, 0.8286], ["O", 0.0979, 0.5942, 0.5025], ["Ge", 0.9337, 0.9146, 0.7755], ["Ca", 0.4154, 0.0491, 0.692], ["Ca", 0.3239, 0.8794, 0.7911], ["O", 0.5418, 0.1927, 0.9631], ["Ca", 0.0294, 0.7098, 0.4538], ["O", 0.6388, 0.0362, 0.6895], ["Ge", 0.7598, 0.7455, 0.4833], ["O", 0.3722, 0.3522, 0.9833], ["Ca", 0.6336, 0.6135, 0.918], ["Ca", 0.6025, 0.0691, 0.5693], ["O", 0.4202, 0.3974, 0.8531], ["Ca", 0.7794, 0.1184, 0.8393], ["O", 0.0695, 0.6919, 0.89], ["Ca", 0.0266, 0.2414, 0.6884], ["Ca", 0.0066, 0.2522, 0.8884], ["O", 0.1733, 0.5316, 0.7327], ["O", 0.7967, 0.2061, 0.4417], ["O", 0.0836, 0.8549, 0.772], ["Ca", 0.4754, 0.4493, 0.6517], ["Ge", 0.2836, 0.6148, 0.7553], ["Ca", 0.5168, 0.1862, 0.487], ["Ca", 0.8404, 0.9971, 0.6834], ["Ge", 0.9004, 0.7202, 0.6508], ["O", 0.4461, 0.7859, 0.9671], ["O", 0.5494, 0.3377, 0.4453], ["O", 0.2073, 0.2346, 0.4365], ["O", 0.9988, 0.5008, 0.5669], ["Ca", 0.1321, 0.9236, 0.7108], ["O", 0.1668, 0.3038, 0.7799], ["Ca", 0.8605, 0.4309, 0.6104], ["Ca", 0.8105, 0.2541, 0.5241], ["Ge", 0.5681, 0.4024, 0.8709], ["O", 0.373, 0.0753, 0.8219], ["O", 0.1214, 0.1311, 0.983], ["Ca", 0.5686, 0.4087, 0.7544], ["Ca", 0.6323, 0.882, 0.6412], ["O", 0.6232, 0.4111, 0.6941], ["O", 0.8792, 0.8804, 0.4114], ["Ca", 0.1345, 0.5582, 0.6704], ["O", 0.5037, 0.5623, 0.4398], ["O", 0.6208, 0.6356, 0.9856], ["Ca", 0.1407, 0.9125, 0.6183], ["O", 0.914, 0.5631, 0.6631], ["Ca", 0.2756, 0.1999, 0.5439], ["O", 0.8521, 0.2663, 0.6539], ["Ca", 0.8463, 0.9234, 0.9169], ["Ca", 0.6276, 0.9123, 0.7402], ["Ca", 0.5662, 0.697, 0.5575], ["O", 0.2413, 0.72, 0.4391], ["O", 0.3483, 0.4087, 0.4095], ["O", 0.4829, 0.9448, 0.8921], ["O", 0.4901, 0.7886, 0.8216], ["O", 0.5153, 0.8116, 0.6891], ["Ca", 0.6413, 0.2298, 0.6626], ["O", 0.8033, 0.8288, 0.7673], ["Ge", 0.369, 0.7618, 0.6836], ["Ca", 0.8102, 0.4662, 0.713], ["O", 0.4209, 0.6813, 0.8906], ["Ca", 0.4573, 0.7511, 0.4635], ["O", 0.2434, 0.6565, 0.8018], ["O", 0.9934, 0.0688, 0.6412], ["O", 0.4421, 0.2479, 0.7679], ["O", 0.6344, 0.0776, 0.7924], ["Ca", 0.1002, 0.767, 0.8311], ["O", 0.4323, 0.243, 0.6634], ["O", 0.9485, 0.3405, 0.7374], ["O", 0.2515, 0.0643, 0.5894], ["O", 0.7475, 0.0645, 0.6168], ["O", 0.9117, 0.2376, 0.5779], ["O", 0.2184, 0.2347, 0.884], ["O", 0.703, 0.9864, 0.9575], ["O", 0.0676, 0.5299, 0.4242], ["Ca", 0.0467, 0.4593, 0.7773], ["O", 0.6542, 0.3478, 0.6046], ["O", 0.3041, 0.7573, 0.732], ["O", 0.2714, 0.8596, 0.8578], ["O", 0.5462, 0.0542, 0.4321], ["O", 0.974, 0.3516, 0.4978], ["O", 0.644, 0.8413, 0.4703], ["Ca", 0.3393, 0.9058, 0.5527], ["O", 0.9006, 0.7969, 0.4974], ["O", 0.3432, 0.6198, 0.6639], ["Ca", 0.8089, 0.4224, 0.8315], ["Ca", 0.0039, 0.2464, 0.4446], ["O", 0.3804, 0.894, 0.4123], ["Ca", 0.252, 0.1983, 0.6398], ["Ge", 0.559, 0.3755, 0.5655], ["O", 0.5464, 0.4223, 0.9194], ["Ca", 0.4261, 0.5901, 0.8286], ["Ca", 0.2951, 0.0463, 0.8854], ["O", 0.6742, 0.2891, 0.8642], ["O", 0.5341, 0.8838, 0.5834], ["Ca", 0.3353, 0.3711, 0.9165], ["Ca", 0.2982, 0.2673, 0.8233], ["O", 0.9472, 0.0237, 0.7374], ["Ca", 0.9872, 0.7101, 0.5536], ["O", 0.4166, 0.5349, 0.7625]]}, "definitions": "The barrier for holes is the channel's valence edge less the insulator's, and that for electrons is the insulator's conduction edge less the channel's. By our own rule, the glass's valence edge passes over one filled level for every 20 anions, which in oxides usually puts it 0.2 to 0.7 eV under the highest, and with nitrogen can put it further. Its conduction edge passes over up to as many empty levels that are spread over fewer than ten atoms.", "run_times": ["r²SCAN and HSE06 on the channel's crystal in our DFT code (8 atoms): 40 s on 16 vCPUs (AMD EPYC).", "melt, quench and vibrations of the glass with PET-MAD, 6 runs (110 atoms): 808 to 2,620 s each on 4 vCPUs (AMD EPYC, Intel Xeon).", "r²SCAN relaxation of the glass in our DFT code, 6 runs (110 atoms): 103 to 399 s each on 16 vCPUs (AMD EPYC).", "levels of the glass in our DFT code, once with HSE06 and twice with dielectric-dependent PBE0, 6 runs (110 atoms): 391 to 839 s each on 16 vCPUs (AMD EPYC, Intel Xeon).", "melt and quench of the insulator on the channel with PET-MAD, 10 runs (236 atoms): 780 to 1,781 s each on 16 vCPUs (AMD EPYC, Intel Xeon).", "r²SCAN relaxation of the stack in our DFT code, 10 runs (236 atoms): 218 to 435 s each on 16 vCPUs (AMD EPYC, Intel Xeon)."]}